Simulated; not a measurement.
{"formula": "PdS", "space_group": "P4_2/mmc", "property": "band gap", "method": {"name": "HSE06, without phonons or spin–orbit coupling, but for the values that name the coupling", "program": "dft", "known_error": "In our tests on nine compounds of Pd, Pt or Ir without moments, none an oxide, fluoride or chloride, HSE06 missed the measured gap by 0.3 eV on average, either way."}, "notes": ["The change that spin–orbit coupling makes to the gap is from HSE06 made self-consistent with it."], "caution": "The crystal's structure or ground state is in some doubt; see the notes after the results.", "structure": {"cell": {"a": 3.498, "c": 6.164}, "sites": [["Pd", "2c", 0, 0.5, 0], ["S", "2e", 0, 0, 0.25]], "relaxed_in": "r²SCAN", "starting_structure": "a calculated one from the Open Quantum Materials Database"}, "values": {"band_gap_eV": 0.98, "gap_type": "indirect", "valence_top_at": "X", "conduction_bottom_at": "M", "least_direct_gap_eV": 1.05, "least_direct_gap_at": "M", "band_gap_with_spin_orbit_eV": 0.99, "gap_type_with_spin_orbit": "direct", "valence_top_with_spin_orbit_at": "M", "least_direct_gap_with_spin_orbit_eV": 0.99}, "measured": ["Measured on PdS (P42/m): band gap 1.6 eV (approximate, n-type).", "Measured on PdS (P42/m): band gap 1.6 eV.", "Measured on PdS (P42/m): optical gap 1.6 eV (at an unstated temperature)."], "ground_state": {"method": "r²SCAN", "program": "dft", "energy_above_hull_meV_per_atom": 8, "band_gap_eV": 0.0, "magnetic_order": "none"}, "notes_on_the_results": {"notes": ["The structure was relaxed as a metal's, since r²SCAN leaves it no gap.", "The remaining notes are on the crystal's structure and ground state.", "The crystal's relaxation began in space group C2/c with 4 atoms in the primitive cell, and ended within 0.03 Å of the higher symmetry of space group P4_2/mmc.", "The crystal lies 8 meV per atom above another structure of this formula, a measured one (COD 9013399) in space group P4_2/m.", "The ground state's bands, in r²SCAN, touch or overlap only slightly, and that functional can close a real gap."]}, "run_times": {"this_property": ["HSE06 single point with band energies (4 atoms, 216 k-points, bands at 7 k-points): 14 s on 16 vCPUs (AMD EPYC).", "HSE06 single point (4 atoms, 216 k-points): 27 s on 16 vCPUs (AMD EPYC).", "r²SCAN+SOC single point with band energies (4 atoms, 384 k-points, with a search for the band edges over many further k-points): 8 s on 16 vCPUs (AMD EPYC).", "HSE06+SOC single point with band energies, 2 runs (4 atoms, 216 k-points): 84 s (bands at 2 k-points) and 89 s (bands at 5 k-points) on 16 vCPUs (AMD EPYC).", "Together these used 59 vCPU-minutes."]}}